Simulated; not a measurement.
{"material": "amorphous Si₈₄Ti₁₆ oxide", "family": "silicate glasses and oxynitrides", "design": {"base": "Si", "second": "Ti", "second_percent": 16, "third": null, "third_percent": 0, "fourth": null, "fourth_percent": 0, "nitrogen": 0}, "nominal_atomic_percent": {"O": 66.67, "Si": 28.0, "Ti": 5.33}, "method": "One cell of this glass, which learned potentials quenched from the melt and DFT then relaxed. One cell's values scatter about the glass's. Springs kept the hot anions from pairing. So fast a quench leaves more disorder than a real glass has, and the composition may really crystallise or unmix. VASP then calculated the cells in r²SCAN+rVV10 at one k-point, without spin. A cell counts as relaxed if no force is over 0.15 eV/Å. A learned potential proposes how the ions follow a strain or a field, and directions in which it slides are pinned. That can leave one cell's modulus a fifth too high. The moduli are Voigt's averages, an upper bound. Neighbours are counted within 1.32 times the cation's usual distance to its three nearest anions, and their means are over the cations. The mean bond length averages each kind of bond's median. The formation energy is from the elements' crystals and molecules, whose runs had their own cutoff and k-meshes, with no correction. The electrons' responses are plain r²SCAN's. The spectrum is of independent electrons on a finer mesh, with the empty bands raised by HSE06's shift. Tauc's line is fitted where α is 30,000 to 100,000 per cm, and no gap is given where it ends well below the cells' lowest transitions. The index is at 633 nm, from ε∞ in a finite field, with that spectrum's dispersion.", "check_against_measurements": {"summary": "Against measurements on dense films and bulk glasses of oxides and oxynitrides, this method's mean error, and its root-mean-square error in a change, were: density 1% low and 5% (45 cases); Young's modulus 18% low and 21% (29 cases); index 1% high and 3% (34 cases); dielectric constant κ 3% low and 37% (76 cases); Tauc gap 13% low and 23% (31 cases, and 1 with no value). Over amorphous materials of all sorts, they were 1% high and 2% for 50 bond lengths, and 1% high and 13% for 53 coordination numbers. No formation energy or thermal conductivity was compared.", "properties": {"density": {"bar": "met", "least_change_taken_as_resolved": "12%"}, "Young's modulus": {"bar": "missed, with an error in a change of 21% (23% among films), against a bar of 11% and 64% for predicting no change", "least_change_taken_as_resolved": "26%"}, "refractive index": {"bar": "missed, with an error in a change of 4.1% among films, against a bar of 3.5% and 19% for predicting no change", "least_change_taken_as_resolved": "7%"}, "dielectric constant κ": {"bar": "missed, with an error in a change of 37% (45% among films), against a bar of 15% and 90% for predicting no change", "least_change_taken_as_resolved": "57%"}, "Tauc gap": {"bar": "missed, with an error in a change of 23%, against a bar of 9% and 39% for predicting no change", "least_change_taken_as_resolved": "26%"}, "mean bond length": {"bar": "missed, with an error in a change of 2.7% among films, against a bar of 2% and 22% for predicting no change", "least_change_taken_as_resolved": "4%"}, "mean coordination number": {"bar": "missed, with an error in a change of 13% (15% among films), against a bar of 10% and 69% for predicting no change", "least_change_taken_as_resolved": "17%"}}}, "atoms_in_the_cell": {"O": 68, "Si": 28, "Ti": 6}, "density_g_per_cm3": 2.408, "youngs_modulus_gpa": 61.384, "mean_coordination": 4.0, "mean_bond_length_angstrom": 1.654, "formation_energy_ev_per_atom": -3.014, "bulk_modulus_gpa": 36.971, "shear_modulus_gpa": 25.09, "failures": [], "structure_from_the_learned_potential": {"cubic_cell_side_angstrom": 11.437, "positions_angstrom": {"O": [[10.968, 4.883, 5.588], [3.975, 3.413, 7.929], [3.94, 3.676, 3.549], [11.128, 8.341, 8.458], [6.96, 7.738, 10.299], [3.21, 7.197, 10.988], [1.033, 7.563, 3.804], [2.76, 0.833, 0.533], [1.697, 4.919, 4.094], [5.174, 9.213, 4.844], [1.42, 4.117, 7.38], [9.341, 9.505, 6.234], [0.339, 11.306, 1.088], [6.938, 0.097, 4.789], [8.416, 5.022, 10.088], [8.834, 10.01, 3.705], [1.072, 0.244, 10.046], [11.149, 3.113, 3.827], [2.702, 10.095, 3.552], [5.553, 9.528, 8.922], [5.725, 6.566, 5.787], [9.956, 7.741, 4.377], [5.436, 0.306, 7.084], [5.036, 5.887, 8.138], [1.341, 8.87, 0.221], [4.527, 0.589, 9.951], [1.444, 5.028, 11.162], [5.396, 7.104, 3.36], [10.038, 10.136, 10.728], [0.858, 0.548, 4.628], [2.799, 10.615, 8.355], [3.68, 4.861, 10.025], [1.987, 1.665, 8.022], [7.024, 9.066, 1.112], [10.853, 5.746, 3.027], [10.624, 6.792, 10.484], [0.648, 9.039, 5.888], [8.328, 6.705, 0.879], [0.264, 11.095, 7.659], [10.239, 1.904, 6.626], [9.366, 1.058, 4.16], [5.252, 0.063, 0.987], [3.319, 1.205, 3.73], [1.708, 3.759, 1.893], [9.239, 0.529, 8.716], [3.647, 8.29, 1.758], [1.576, 6.586, 9.175], [3.178, 10.88, 5.702], [5.663, 6.745, 0.879], [10.869, 5.723, 8.062], [7.478, 8.106, 4.806], [3.653, 9.883, 11.13], [2.849, 2.668, 5.745], [7.714, 0.369, 2.257], [8.7, 3.064, 8.527], [10.732, 8.35, 1.914], [0.649, 2.375, 0.037], [3.471, 5.732, 2.124], [7.458, 5.181, 7.506], [6.171, 3.847, 9.329], [3.032, 8.115, 5.376], [7.729, 11.387, 10.831], [7.628, 1.614, 6.74], [6.983, 7.724, 7.698], [1.293, 6.552, 6.383], [5.418, 2.168, 5.205], [8.219, 9.625, 8.934], [10.611, 4.405, 0.675]], "Si": [[6.335, 1.045, 5.963], [2.557, 2.976, 7.295], [2.937, 8.587, 0.324], [2.375, 0.061, 4.372], [2.494, 5.913, 10.332], [0.723, 3.889, 0.603], [7.688, 4.269, 8.848], [3.592, 9.528, 4.849], [11.417, 6.878, 9.074], [1.194, 0.861, 0.096], [6.321, 6.325, 7.26], [0.427, 5.279, 6.865], [7.003, 7.56, 0.469], [1.535, 0.188, 8.5], [8.968, 1.741, 7.645], [8.862, 10.821, 9.813], [8.887, 8.848, 4.821], [1.47, 7.755, 5.348], [6.923, 8.67, 8.988], [5.927, 7.761, 4.713], [0.077, 4.67, 4.072], [10.978, 7.38, 3.192], [2.728, 4.529, 2.895], [3.948, 2.434, 4.577], [4.532, 6.949, 2.022], [8.182, 0.042, 3.759], [4.021, 0.009, 11.389], [4.737, 4.477, 8.878]], "Ti": [[10.946, 9.545, 7.137], [10.844, 1.673, 4.896], [4.572, 10.968, 8.475], [11.207, 9.624, 0.634], [9.499, 5.671, 11.354], [6.938, 10.883, 0.936]]}}, "structure_relaxed_by_dft": {"cubic_cell_side_angstrom": 11.424, "positions_angstrom": {"O": [[10.941, 4.865, 5.573], [3.967, 3.408, 7.915], [3.94, 3.673, 3.549], [11.106, 8.328, 8.441], [6.99, 7.721, 10.29], [3.211, 7.197, 10.954], [1.045, 7.559, 3.801], [2.757, 0.846, 0.534], [1.693, 4.911, 4.09], [5.17, 9.202, 4.843], [1.402, 4.098, 7.372], [9.311, 9.502, 6.22], [0.344, 11.301, 1.107], [6.938, 0.083, 4.784], [8.398, 5.032, 10.086], [8.832, 9.994, 3.679], [1.075, 0.224, 10.041], [11.136, 3.104, 3.796], [2.695, 10.074, 3.551], [5.556, 9.522, 8.957], [5.725, 6.548, 5.774], [9.953, 7.73, 4.373], [5.445, 0.283, 7.08], [5.035, 5.877, 8.134], [1.338, 8.87, 0.195], [4.525, 0.612, 9.937], [1.437, 5.035, 11.164], [5.368, 7.096, 3.352], [10.033, 10.146, 10.72], [0.851, 0.539, 4.627], [2.796, 10.577, 8.349], [3.667, 4.847, 10.015], [1.994, 1.651, 8.026], [7.017, 9.068, 1.117], [10.846, 5.745, 3.01], [10.609, 6.782, 10.489], [0.634, 9.034, 5.88], [8.327, 6.703, 0.914], [0.261, 11.088, 7.643], [10.253, 1.925, 6.623], [9.359, 1.052, 4.184], [5.243, 0.072, 1.003], [3.315, 1.198, 3.714], [1.704, 3.743, 1.89], [9.242, 0.53, 8.699], [3.626, 8.284, 1.746], [1.562, 6.575, 9.161], [3.177, 10.878, 5.701], [5.656, 6.747, 0.87], [10.838, 5.709, 8.054], [7.471, 8.085, 4.772], [3.652, 9.887, 11.106], [2.835, 2.649, 5.736], [7.72, 0.395, 2.249], [8.7, 3.063, 8.525], [10.732, 8.348, 1.906], [0.646, 2.376, 0.015], [3.459, 5.722, 2.106], [7.457, 5.176, 7.502], [6.165, 3.831, 9.319], [3.03, 8.108, 5.393], [7.706, 11.375, 10.81], [7.634, 1.614, 6.729], [6.964, 7.725, 7.685], [1.277, 6.537, 6.373], [5.409, 2.151, 5.208], [8.226, 9.614, 8.917], [10.586, 4.393, 0.686]], "Si": [[6.339, 1.033, 5.962], [2.548, 2.963, 7.287], [2.936, 8.588, 0.303], [2.37, 0.059, 4.364], [2.486, 5.907, 10.318], [0.714, 3.885, 0.603], [7.683, 4.264, 8.846], [3.589, 9.518, 4.853], [11.386, 6.867, 9.067], [1.192, 0.863, 0.096], [6.316, 6.317, 7.251], [0.412, 5.262, 6.855], [7.006, 7.558, 0.476], [1.537, 0.171, 8.492], [8.974, 1.747, 7.633], [8.853, 10.816, 9.801], [8.877, 8.836, 4.805], [1.465, 7.749, 5.352], [6.927, 8.661, 8.984], [5.917, 7.746, 4.701], [0.07, 4.661, 4.055], [10.977, 7.378, 3.185], [2.725, 4.52, 2.89], [3.942, 2.424, 4.571], [4.516, 6.943, 2.007], [8.18, 0.041, 3.749], [4.023, 0.026, 11.378], [4.729, 4.465, 8.87]], "Ti": [[10.913, 9.54, 7.13], [10.841, 1.681, 4.893], [4.571, 10.952, 8.48], [11.202, 9.628, 0.634], [9.48, 5.664, 11.36], [6.929, 10.886, 0.941]]}}, "run_times": ["melt and quench on the learned potential PET-MAD-S 1.6 (with VASP's single points, to correct its pressure), 6 runs (99 to 102 atoms): 3,341 to 6,686 s each on 4 vCPUs (AMD EPYC, Intel Xeon).", "r²SCAN+rVV10 relaxation in VASP, 6 runs (99 to 102 atoms): 630 to 1,566 s each on 16 vCPUs (AMD EPYC, Intel Xeon).", "r²SCAN response to a field in VASP, 4 runs (99 to 102 atoms): 742 to 2,095 s each on 16 vCPUs (AMD EPYC, Intel Xeon).", "r²SCAN+rVV10 force constants in VASP, 4 runs (99 to 102 atoms): 729 to 993 s each on 16 vCPUs (AMD EPYC).", "r²SCAN+rVV10 elastic constants in VASP, 6 runs (99 to 102 atoms): 764 to 2,666 s each on 16 vCPUs (AMD EPYC, Intel Xeon).", "HSE06 levels in VASP, 4 runs (99 to 102 atoms): 142 to 205 s each on 16 vCPUs (AMD EPYC, Intel Xeon).", "r²SCAN optical spectrum in VASP, 4 runs (99 to 102 atoms): 372 to 1,116 s each on 16 vCPUs (AMD EPYC, Intel Xeon).", "r²SCAN response to a field in VASP (again, by damped steps, as the Born charges had missed their sum rule), 2 runs (99 to 102 atoms): 2,540 to 3,065 s each on 16 vCPUs (AMD EPYC)."]}